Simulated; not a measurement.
{"defect": "interstitial H", "place": "1.2 Å into the GaN from interface 1, the Ga face, (0001), of GaN under HfO₂", "stack": "HfO₂ on GaN(0001)", "series": ["interstitial H in a stack of HfO₂ on GaN(0001), by its depth at interface 1, the Ga face, (0001), of GaN under HfO₂"], "model": "The clean cell has 263 atoms and is 11.5 × 11.5 Å in the plane. It repeats 13 Å of GaN and 10 Å of amorphous HfO₂, with no vacuum. The cell is a periodic stack of 13 Å of GaN(0001), at its own r²SCAN lattice in the plane, and 10 Å of amorphous HfO₂, of about 9.7 g/cm³. The channel's two faces have 14 Ga–O, 12 N–Hf, 3 N–H and 1 Ga–H bonds. The film has just enough oxygen to close every shell. The learned potentials NEP89 and PET-MAD melted the film and cooled it over about 110 ps, with restraints that kept the faces' chosen bonds, the layers and a small dipole, and kept it from crystallising. It was chosen from several such quenches for a clean gap and a weak field in the channel, in r²SCAN. r²SCAN made and undid 12 defects in it, to let it settle, and relaxed its atoms and its period. A real interface has many local structures, and this is only one model.", "method": "Plane-wave PAW DFT in our DFT code, with waves that fade out about a cutoff of 510 eV and end at 561, the one k-point (¼, ¼, ¼) and 0.01 eV of Gaussian smearing. The meta-GGA r²SCAN and the screened hybrid HSE06 each relaxed all the atoms, at a fixed lattice. The learned potential PET-MAD, which knows no charge, relaxed 70 starts near this site and proposed 32 forms. Rough neutral single points, and then the relaxed states' orbitals, suggested which charges could be stable with the Fermi level between about -0.2 and 3.5 eV on HSE06's scale below. No charge past ±4 was tried, nor past ±2 in a cell that differs from the clean one only by an O atom or an added H. r²SCAN relaxed the likeliest forms, and some that were built by rule, with the charge +1, 0 or −1. In each charge that it held, it also relaxed any new form among the lowest two that another learned potential found from those forms and 32 or more distortions. That search had two rounds, whose starts and forms are counted together, repeats included. The second had more and other distortions, and handed up to twice as many forms to r²SCAN. HSE06 relaxed the lowest of them and further starts, with the charge +1, 0 or −1. Each charge's lowest state was then solved again, in every functional, with a free spin and a search for lower electronic states. A charge counts only if it stays at the defect. Its periodic images are removed by this study's own solution of Komsa and Pasquarello's model, with a Gaussian charge and a fitted dipole between layers of calculated permittivity, lined up at the far atoms. As a check, HSE06 relaxed each state again in a cell of twice the area, without that search. A layer's band edges are calculated apart, in the same functional on a k-mesh, and lined up by the potential at its inner atoms. They are the bulk material's, and lack a thin layer's confinement, though a monolayer's are those of the lone sheet. A crystal's have r²SCAN's shift from spin–orbit coupling, which nothing else has, and a glass's lie in the tails of its bands. No energy has vibrations or temperature.", "known_errors": "Against 10 measured levels of dangling bonds at Si and SiC under SiO₂, HSE06 was 0.58 eV off on average (28% of the gap). That failed our check, as it did no better between like cases than predicting no change. On Si its +1/0 levels were on average 0.31 eV too low (28%), and its 0/−1 levels 0.13 eV too high (12%). On SiC those of a C adatom over a second-layer C, which may not be the measured centre, were 2.01 eV too high (62%). On the hollow site, which was tried afterwards, its +1/0 level was 0.43 eV too low (13%), and its 0/−1 level 0.92 eV too high (28%). Against 46 measured levels of main-group defects in bulk crystals, placed in the middle of such stacks' channels, HSE06 gave a value for 43, and was 0.13 eV off on average (7% of the gap). That missed our marks, but beat predicting no change between like cases. Against 24 measured levels of transition metals placed likewise, HSE06 was 0.18 eV off on average (13% of the gap). That passed our check. Against 9 measured levels in insulators, which are less surely assigned, HSE06 gave a value for 7, and was 0.54 eV off on average (8% of the insulator's calculated gap), mostly too low. That missed our marks, but beat predicting no change between like cases. Against 36 measured valence offsets at insulators, HSE06 was 0.73 eV off on average (36% of their size), mostly too low. That missed our marks, but beat predicting no change between like cases. HSE06's isotropic hyperfine couplings were a median of 22% from 9 measured ones. That missed our marks, but beat predicting no change between like cases. This stack's HSE06 barrier for holes from GaN into amorphous HfO₂, at its (0001) face, is 0.45 eV (75%) over the median of 5 laboratories' measurements, which span 1.1 eV. This stack's HSE06 barrier for holes from GaN into amorphous HfO₂, at its (000-1) face, is 0.71 eV (51%) under one laboratory's measurement. A 4×4 k-mesh moved r²SCAN's formation energies of seven defects by up to 0.03 eV (about 1%) in a stack on Si that is 12 Å wide, and a Si vacancy's by 0.18 eV (about 5%) in one of 11 Å. The search for forms had one round unless the method says two, and it can miss a lower one, above all in a glass. After one round, a harder search put some charge over 0.1 eV lower in r²SCAN in 18 of 70 random defects, by 0.55 eV on average (19% of those formation energies) and up to 1.3. After two, a third round did so in 8 of 50 others, by 0.47 eV on average (23% of those formation energies) and up to 1.0. A state with fewer than two unpaired electrons had our DFT code's light search for lower electronic states, and its standard one lowered none of 180 such states. In 139 defects, VASP's r²SCAN levels on the same structures differed by 0.02 eV on average (0.8% of the first layer's HSE06 gap).", "notes": ["In charge 0 the atoms ended in different forms in HSE06 and r²SCAN, so part of their difference is one of structure.", "In HSE06's charge 0 the stack has rebonded well beyond the defect, and an atom over 5 Å away has moved by over 1 Å. Its energy and levels include that rearrangement.", "In HSE06's charge 0 the H is no atom or hydride, but still a proton on an anion, and each electron beyond charge +1 lies on the stack's own atoms beside it.", "In charge −1 it lies 0.3 Å into the amorphous HfO₂ from interface 1, the Ga face, (0001), of GaN under HfO₂."], "conventions": "Edges, levels and orbitals count from each functional's own valence edge of GaN, where that layer comes nearest to the defect. A formation energy has the Fermi level there, and exchanges atoms with H₂ molecules. Atoms keep their numbers in the clean stack. The near atoms' places count from the defect's centre, with z across the layers. Each is at its periodic image nearest that, so a bond may cross the cell's edge. An IAO charge is an atom's charge in our DFT code's intrinsic atomic orbitals. A distortion includes any shift of whole layers against each other, which so small a cell can exaggerate.", "band_edges_eV": {"HSE06": {"GaN": {"valence": 0.0, "conduction": 3.21}, "amorphous HfO₂": {"valence": -1.06, "conduction": 4.49}}, "HISS": {"GaN": {"valence": 0.0, "conduction": 4.06}, "amorphous HfO₂": {"valence": -1.24, "conduction": 5.11}}, "TASK": {"GaN": {"valence": 0.0, "conduction": 3.11}, "amorphous HfO₂": {"valence": -0.93, "conduction": 4.38}}, "r²SCAN": {"GaN": {"valence": 0.0, "conduction": 2.36}, "amorphous HfO₂": {"valence": -0.85, "conduction": 3.59}}, "G₀W₀ from HSE06, in the bulk crystal, on HSE06's scale, with no like correction to the defect's levels": {"known_error": "G₀W₀'s edges aren't shown to be better than the hybrids'. It has no vertex terms or vibrations, its gap of Si is 1.41 eV, or 26% over the 1.12 measured at room temperature, and a start from r²SCAN made seven crystals' gaps 6 to 15% narrower.", "GaN": {"valence": -0.8, "conduction": 3.11}}}, "lowest held charges as the Fermi level rises through the gap of GaN": {"HSE06": ["+1", "−1"], "HISS": ["+1", "−1"], "TASK": ["+1", "−1"], "r²SCAN": ["+1", "−1"]}, "charge_transition_levels": [{"charges": "+1/0", "eV": {"HSE06": 2.78, "HISS": 3.12, "TASK": 2.56, "r²SCAN": 2.28}, "against GaN": {"in the gap": ["HSE06", "HISS", "TASK", "r²SCAN"]}, "in_HSE06": {"both_charges_can_be_the_lowest": false, "mass_weighted_distortion_angstrom_root_u": 16.9, "note": "The two charges differ in their bonds, so the distortion and any relaxation energy include that rebonding, which may have a barrier.", "from the edges of GaN, eV": {"over_valence": 2.78, "under_conduction": 0.43}, "from the edges of amorphous HfO₂, eV": {"over_valence": 3.84, "under_conduction": 1.72}, "at the fixed atoms of charge 0": {"vertical_level_eV": 1.72, "relaxation_energy_eV": 1.06}, "eV in a cell of twice the area": 2.68}}, {"charges": "+1/−1", "eV": {"HSE06": 2.01, "HISS": 2.45, "TASK": 1.53, "r²SCAN": 1.41}, "against GaN": {"in the gap": ["HSE06", "HISS", "TASK", "r²SCAN"]}, "in_HSE06": {"both_charges_can_be_the_lowest": true, "mass_weighted_distortion_angstrom_root_u": 9.1, "note": "The two charges differ in their bonds, so the distortion and any relaxation energy include that rebonding, which may have a barrier.", "from the edges of GaN, eV": {"over_valence": 2.01, "under_conduction": 1.2}, "from the edges of amorphous HfO₂, eV": {"over_valence": 3.07, "under_conduction": 2.48}, "eV in a cell of twice the area": 2.0}}, {"charges": "0/−1", "eV": {"HSE06": 1.24, "HISS": 1.79, "TASK": 0.5, "r²SCAN": 0.53}, "against GaN": {"in the gap": ["HSE06", "HISS", "TASK", "r²SCAN"]}, "in_HSE06": {"both_charges_can_be_the_lowest": false, "mass_weighted_distortion_angstrom_root_u": 19.6, "note": "The two charges differ in their bonds, so the distortion and any relaxation energy include that rebonding, which may have a barrier.", "from the edges of GaN, eV": {"over_valence": 1.24, "under_conduction": 1.97}, "from the edges of amorphous HfO₂, eV": {"over_valence": 2.3, "under_conduction": 3.25}, "at the fixed atoms of charge 0": {"vertical_level_eV": 4.07, "relaxation_energy_eV": 2.83}, "eV in a cell of twice the area": 1.31}}], "U = E(q+1) + E(q−1) − 2E(q), in eV, by q": {"0": {"HSE06": -1.53, "HISS": -1.33, "TASK": -2.06, "r²SCAN": -1.75}}, "charge_states": [{"charge": "+1", "formation_energy_eV": {"HSE06": -1.04, "HISS": -1.47, "r²SCAN": -0.46}, "in_HSE06": {"net_spin_moment_mu_B": 0, "atoms": [{"atom": "H264", "bonds_angstrom": {"N133": 1.018}, "iao_charge": 0.25}, {"atom": "Ga118", "bonds_angstrom": {"N103": 1.868, "N93": 1.875, "N104": 1.876}, "bond_angles_degrees": [118.9, 120.0, 120.7], "iao_charge": 0.87, "iao_charge_in_the_clean_stack": 0.85}, {"atom": "N133", "bonds_angstrom": {"H264": 1.018, "Ga148": 1.957, "Ga138": 1.992, "Ga149": 2.029}, "bond_angles_degrees": [89.6, 93.6, 111.0, 113.5, 115.4, 125.8], "iao_charge": -0.79, "iao_charge_in_the_clean_stack": -0.85}, {"atom": "O152", "bonds_angstrom": {"Ga137": 1.871, "Hf223": 2.052, "Hf238": 2.328}, "bond_angles_degrees": [100.3, 115.5, 121.7], "iao_charge": -0.78, "iao_charge_in_the_clean_stack": -0.79}, {"atom": "Hf222", "bonds_angstrom": {"O156": 2.009, "O211": 2.089, "O179": 2.12, "O218": 2.198, "O153": 2.21, "O235": 2.368, "O193": 2.59}, "iao_charge": 1.66, "iao_charge_in_the_clean_stack": 1.64}], "new_bonds_angstrom": {"N133–H264": 1.02, "O164–Hf228": 2.79, "O193–Hf222": 2.59}, "broken_bonds_angstrom": {"Ga118–N133": 3.02, "O152–Hf222": 2.89}, "largest_move_of_a_host_atom_angstrom": {"within 5 Å": 0.63, "beyond": 0.36}, "included_correction_for_periodic_images_eV": 0.07, "near_atoms_angstrom": {"N133": [0.37, -0.33, 0.11], "H264": [0.37, 0.01, -0.85], "Ga149": [-1.15, 0.94, 0.55], "Ga148": [-0.08, -2.24, 0.18], "Ga138": [2.31, 0.04, 0.37], "N134": [-0.57, 2.61, -0.28], "N131": [-2.77, 0.35, -0.37], "Ga118": [0.35, -0.45, -2.91], "O164": [-1.71, 0.99, 2.27], "N124": [2.53, 1.85, -0.31], "O163": [-0.14, -2.47, 2.02], "N104": [-0.99, 0.86, -2.98], "N130": [-1.84, -2.75, -0.39], "Ga139": [1.2, 3.19, 0.24], "Ga119": [-0.55, 2.63, -2.25], "Ga145": [-3.2, -1.46, 0.13], "O153": [2.95, 0.05, 2.12], "N93": [2.14, 0.08, -2.98], "N103": [-0.09, -2.27, -2.98], "Ga137": [3.1, -3.0, 0.2], "Hf223": [1.47, -3.28, 3.07], "O152": [3.23, -2.97, 2.06], "O235": [2.29, -1.81, 4.27], "O179": [3.2, 0.72, 4.56], "Hf222": [4.33, -0.8, 3.62], "O156": [5.6, -0.94, 2.07], "O211": [5.55, 0.89, 3.75], "O193": [-4.84, -1.12, 4.75], "O218": [4.73, -2.75, 4.57], "Hf238": [4.63, -4.42, 3.22]}}, "change of HSE06's formation energy in a cell of twice the area, eV": 0.03, "higher_forms_without_the_electronic_search": {"HSE06": [{"eV_higher": 0.04, "net_spin_moment_mu_B": 0, "new_bonds_angstrom": {"N133–H264": 1.01}, "broken_bonds_angstrom": {"N133–Ga149": 3.01}}], "r²SCAN": [{"eV_higher": 0.05, "net_spin_moment_mu_B": 0, "new_bonds_angstrom": {"N133–H264": 1.01, "O164–Hf228": 2.75}, "broken_bonds_angstrom": {"N133–Ga149": 3.0}}, {"eV_higher": 0.24, "net_spin_moment_mu_B": 0, "new_bonds_angstrom": {"N134–H264": 1.03}}, {"eV_higher": 0.29, "net_spin_moment_mu_B": 0, "new_bonds_angstrom": {"N124–H264": 1.02}, "broken_bonds_angstrom": {"Ga109–N124": 2.95}}, {"eV_higher": 0.34, "net_spin_moment_mu_B": 0, "new_bonds_angstrom": {"N133–H264": 1.02, "O164–Hf228": 2.69, "O193–Hf222": 2.34, "Hf228–O247": 2.55}, "broken_bonds_angstrom": {"N133–Ga138": 2.92, "O152–Hf222": 3.09}}, {"eV_higher": 0.41, "net_spin_moment_mu_B": 0, "new_bonds_angstrom": {"N124–H264": 1.01, "Ga139–H264": 1.93}, "broken_bonds_angstrom": {"N124–Ga139": 2.84}}, {"eV_higher": 0.47, "net_spin_moment_mu_B": 0, "new_bonds_angstrom": {"N124–H264": 1.03}}]}}, {"charge": "0", "formation_energy_eV": {"HSE06": 1.74, "HISS": 1.65, "r²SCAN": 1.82}, "in_HSE06": {"net_spin_moment_mu_B": 1, "atoms": [{"atom": "H264", "bonds_angstrom": {"N133": 1.034, "Ga149": 1.905}, "bond_angles_degrees": [169.9], "iao_charge": 0.23}, {"atom": "Ga149", "bonds_angstrom": {"O164": 1.891, "H264": 1.905, "N131": 1.966, "N134": 1.999}, "bond_angles_degrees": [91.1, 97.1, 100.8, 106.7, 128.1, 128.2], "iao_charge": 0.63, "iao_charge_in_the_clean_stack": 0.93}, {"atom": "N133", "bonds_angstrom": {"H264": 1.034, "Ga148": 1.902, "Ga138": 1.922, "Ga118": 1.933}, "bond_angles_degrees": [97.3, 101.7, 110.5, 112.6, 112.9, 119.6], "iao_charge": -0.83, "iao_charge_in_the_clean_stack": -0.85}, {"atom": "O152", "bonds_angstrom": {"Ga137": 1.858, "Hf223": 2.011, "Hf238": 2.278}, "bond_angles_degrees": [103.9, 116.5, 125.1], "iao_charge": -0.76, "iao_charge_in_the_clean_stack": -0.79}, {"atom": "Hf222", "bonds_angstrom": {"O211": 2.065, "O179": 2.081, "O193": 2.086, "O156": 2.101, "O218": 2.17, "O239": 2.295, "O234": 2.508}, "iao_charge": 1.6, "iao_charge_in_the_clean_stack": 1.64}, {"atom": "O153", "bonds_angstrom": {"Ga138": 1.791, "Hf204": 1.932}, "bond_angles_degrees": [121.6], "iao_charge": -0.77, "iao_charge_in_the_clean_stack": -0.76}, {"atom": "Hf184", "bonds_angstrom": {"O202": 1.992, "O197": 2.094, "O234": 2.128, "O218": 2.167, "O176": 2.218, "O235": 2.316, "O253": 2.346}, "iao_charge": 1.54, "iao_charge_in_the_clean_stack": 1.55}, {"atom": "O233", "bonds_angstrom": {"Hf250": 2.114, "Hf196": 2.12, "Hf214": 2.266}, "bond_angles_degrees": [99.4, 100.8, 155.8], "iao_charge": -0.8, "iao_charge_in_the_clean_stack": -0.82}], "new_bonds_angstrom": {"N133–H264": 1.03, "Ga149–H264": 1.91, "O164–Hf228": 2.19, "Hf187–O232": 2.48, "O193–Hf222": 2.09, "Hf222–O234": 2.51, "Hf222–O239": 2.29}, "broken_bonds_angstrom": {"N133–Ga149": 2.93, "O152–Hf222": 3.68, "O153–Hf222": 3.37, "Hf184–O233": 2.85, "Hf222–O235": 2.95, "Hf226–O233": 3.29}, "largest_move_of_a_host_atom_angstrom": {"within 5 Å": 0.71, "beyond": 1.14}, "hirshfeld_spins": {"Ga149": 0.39, "N133": 0.1, "N134": 0.1, "H264": 0.07}, "hyperfine_couplings_MHz": [{"atom": "Ga149", "isotope": "Ga-69", "isotropic": 2847.4, "principal_values": [2753.2, 2756.8, 3032.2]}, {"atom": "O164", "isotope": "O-17", "isotropic": -70.7, "principal_values": [-91.9, -60.4, -59.9]}, {"atom": "H264", "isotope": "H-1", "isotropic": -39.7, "principal_values": [-71.1, -70.3, 22.3]}, {"atom": "N133", "isotope": "N-14", "isotropic": 43.5, "principal_values": [37.6, 37.6, 55.3]}], "localised_orbitals": [{"eV": 2.09, "spin": "up", "filling": 1.0, "share_on_the_near_atoms": 0.86, "largest_shares": {"Ga149": 0.29, "H264": 0.19, "N134": 0.11, "N133": 0.09}}], "included_correction_for_periodic_images_eV": 0.0, "near_atoms_angstrom": {"H264": [0.0, 0.0, 0.0], "N133": [0.61, -0.66, -0.51], "Ga149": [-1.36, 1.13, 0.73], "Ga138": [2.29, 0.01, 0.13], "Ga148": [-0.03, -2.34, 0.12], "Ga118": [0.39, -0.45, -2.42], "N134": [-0.64, 2.7, -0.27], "N131": [-2.85, 0.42, -0.34], "O153": [2.49, 0.05, 1.91], "N124": [2.51, 1.87, -0.41], "O163": [-0.12, -2.49, 1.98], "N104": [-0.96, 0.85, -2.94], "N130": [-1.85, -2.73, -0.38], "Ga139": [1.17, 3.16, 0.22], "O164": [-2.1, 1.08, 2.46], "Ga145": [-3.19, -1.42, 0.15], "Ga119": [-0.57, 2.63, -2.25], "Hf204": [2.3, 1.69, 2.91], "Ga137": [3.12, -3.02, 0.16], "Hf223": [1.49, -3.37, 3.0], "O152": [3.22, -3.14, 2.01], "O235": [2.18, -2.0, 4.29], "O179": [3.24, 0.68, 4.46], "O156": [5.56, -0.74, 2.28], "Hf222": [4.8, -0.67, 4.24], "O176": [2.71, -4.49, 4.23], "O193": [-4.7, -1.08, 4.78], "O211": [-5.66, 1.1, 3.94], "O234": [3.28, -1.09, 6.19], "Hf238": [4.69, -4.46, 3.15], "O218": [4.89, -2.81, 4.6], "Hf184": [3.25, -3.2, 5.96], "O202": [1.6, -4.05, 6.68], "O239": [5.25, 0.36, 6.24], "Hf196": [0.79, -2.93, 8.27], "Hf214": [4.42, -0.67, 7.91], "O233": [2.69, -2.02, 8.49], "O253": [5.08, -2.55, 7.26], "O197": [4.26, -4.83, 6.78], "Hf250": [2.75, -1.85, 10.59]}}, "change of HSE06's formation energy in a cell of twice the area, eV": -0.07, "higher_forms_without_the_electronic_search": {"HSE06": [{"eV_higher": 0.34, "net_spin_moment_mu_B": 1, "new_bonds_angstrom": {"N133–H264": 1.03, "Ga138–H264": 1.88, "O164–Hf228": 2.5, "O193–Hf222": 2.3, "Hf228–O247": 2.59}, "broken_bonds_angstrom": {"N133–Ga138": 2.87, "O152–Hf222": 3.21}}], "r²SCAN": [{"eV_higher": 0.17, "net_spin_moment_mu_B": 1, "new_bonds_angstrom": {"N133–H264": 1.04, "Ga138–H264": 1.86, "O164–Hf228": 2.5, "O193–Hf222": 2.32}, "broken_bonds_angstrom": {"N133–Ga138": 2.86, "O152–Hf222": 3.2}}, {"eV_higher": 0.26, "net_spin_moment_mu_B": 1, "new_bonds_angstrom": {"N133–H264": 1.06, "O164–Hf228": 2.48, "O193–Hf222": 2.45}, "broken_bonds_angstrom": {"Ga118–N133": 2.97, "O152–Hf222": 3.03}}, {"eV_higher": 0.58, "net_spin_moment_mu_B": 1, "new_bonds_angstrom": {"N124–H264": 1.02, "Ga138–H264": 1.86, "O193–Hf222": 2.41, "Hf222–O234": 2.8, "Hf228–O247": 2.54}, "broken_bonds_angstrom": {"N124–Ga138": 2.85, "O152–Hf222": 3.13, "Hf226–O233": 3.22}}]}}, {"charge": "−1", "formation_energy_eV": {"HSE06": 2.98, "HISS": 3.43, "r²SCAN": 2.35}, "in_HSE06": {"net_spin_moment_mu_B": 0, "atoms": [{"atom": "H264", "bonds_angstrom": {"Hf204": 1.948, "Ga138": 1.95}, "bond_angles_degrees": [103.0], "iao_charge": -0.24}], "new_bonds_angstrom": {"Ga138–H264": 1.95, "Hf204–H264": 1.95}, "largest_move_of_a_host_atom_angstrom": {"within 5 Å": 0.19, "beyond": 0.13}, "included_correction_for_periodic_images_eV": 0.07, "near_atoms_angstrom": {"N133": [0.33, -0.42, -0.32], "Ga149": [-0.99, 0.88, 0.43], "H264": [0.98, 1.2, 1.47], "Ga138": [2.12, 0.12, 0.31], "Ga148": [-0.08, -2.22, 0.14], "Ga118": [0.35, -0.4, -2.29], "N134": [-0.56, 2.64, -0.32], "N131": [-2.75, 0.36, -0.38], "O164": [-1.59, 0.96, 2.18], "O163": [-0.13, -2.43, 2.0], "N124": [2.57, 1.9, -0.39], "N104": [-0.97, 0.86, -2.96], "N130": [-1.86, -2.76, -0.37], "Ga139": [1.22, 3.18, 0.22], "Ga145": [-3.2, -1.44, 0.13], "Ga119": [-0.55, 2.64, -2.27], "O153": [2.96, -0.01, 2.06], "Hf204": [2.19, 1.76, 2.89]}}, "change of HSE06's formation energy in a cell of twice the area, eV": 0.0, "higher_forms_without_the_electronic_search": {"r²SCAN": [{"eV_higher": 1.71, "net_spin_moment_mu_B": 0, "new_bonds_angstrom": {"Ga109–H264": 1.52, "N124–Hf204": 2.18}, "broken_bonds_angstrom": {"Ga109–N124": 3.28}}, {"eV_higher": 1.83, "net_spin_moment_mu_B": 0, "new_bonds_angstrom": {"Ga115–H264": 1.88, "Ga116–H264": 1.94, "Ga118–H264": 1.78}}, {"eV_higher": 1.89, "net_spin_moment_mu_B": 0, "new_bonds_angstrom": {"Ga106–H264": 1.88, "Ga108–H264": 1.94, "Ga118–H264": 1.78}}, {"eV_higher": 2.0, "net_spin_moment_mu_B": 0, "new_bonds_angstrom": {"Ga109–H264": 1.76, "Ga110–H264": 1.9, "Ga114–H264": 1.87}}]}}], "agreement_of_the_functionals": {"formation_energies_of_one_sign": "3 of 3"}, "run_times": ["r²SCAN relaxation in our DFT code, 26 runs (263 to 264 atoms): 176 to 865 s each on 16 vCPUs (AMD EPYC, Intel Xeon, Intel Xeon 6975P-C).", "search of the defect's forms with the learned potential PET-MAD, 2 runs (264 atoms): 487 to 554 s each on 16 vCPUs (AMD EPYC).", "r²SCAN single point with a search for lower states in our DFT code, 4 runs (263 to 264 atoms): 182 to 487 s each on 32 vCPUs (AMD EPYC, Intel Xeon).", "r²SCAN rough single points on the proposed forms in our DFT code, 8 runs (264 atoms): 172 to 275 s each on 16 vCPUs (AMD EPYC, Intel Xeon).", "relaxations with a learned potential, and not DFT, 6 runs (264 atoms): 8 to 21 s each on one shared H100.", "HSE06 relaxation in our DFT code, 2 runs (263 to 526 atoms): 33 to 49 s each on one H200.", "HSE06 single point with a search for lower states in our DFT code (263 atoms): 1,140 s on 32 vCPUs (AMD EPYC).", "HSE06 relaxation in our DFT code, 5 runs (264 atoms): 335 to 2,136 s each on 32 vCPUs (AMD EPYC, Intel Xeon).", "HSE06 single point with a search for lower states in our DFT code, 6 runs (264 atoms): 61 to 92 s each on one H100.", "HISS single point with a search for lower states in our DFT code, 3 runs (264 atoms): 77 to 90 s each on one H100.", "HISS single point with a search for lower states in our DFT code (263 atoms): 1,463 s on 32 vCPUs (AMD EPYC).", "TASK single point with a search for lower states in our DFT code, 3 runs (264 atoms): 18 to 21 s each on one H100.", "TASK single point with a search for lower states in our DFT code (263 atoms): 170 s on 32 vCPUs (AMD EPYC).", "r²SCAN relaxation in our DFT code (263 atoms): 15 s on one H100.", "HSE06 relaxation in our DFT code, 3 runs (527 atoms): 64 to 131 s each on one H100."]}